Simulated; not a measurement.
{"formula": "WPt2Ag", "space_group": "P4/mmm", "property": "plasma frequency and Fermi velocity", "method": {"name": "r²SCAN", "program": "The DFT code and BoltzTraP2 26.3.1", "known_error": "In our tests on 28 metals, its plasma frequencies missed the measured ones by 13% in the median and were mostly too high, most of all in the magnets Fe and FeSn, at 1.7 and 2.6 times the measured."}, "notes": ["BoltzTraP2 interpolated the bands from 300 irreducible k-points. The sums over the Fermi surface are at 300 K, without spin–orbit coupling. The plasma frequency is Drude's, unscreened. All electrons are taken to have one mean free path λ, which isn't calculated. Correlations that make electrons heavier are left out."], "structure": {"cell": {"a": 2.813, "c": 7.968}, "sites": [["W", "1a", 0, 0, 0], ["Pt", "2h", 0.5, 0.5, 0.2326], ["Ag", "1b", 0, 0, 0.5]], "relaxed_in": "r²SCAN", "starting_structure": "a calculated one from the Alexandria database"}, "values": {"plasma_frequency_eV": 5.78, "rms_fermi_velocity_1e5_m_per_s": 6.97, "resistivity_times_mean_free_path_1e-16_ohm_m2": 11.0, "lowest_plasma_frequency_eV": 5.66, "highest_plasma_frequency_eV": 5.85, "resistivity_times_mean_free_path_along_best_axis_1e-16_ohm_m2": 10.9, "resistivity_times_mean_free_path_along_worst_axis_1e-16_ohm_m2": 11.4}, "ground_state": {"method": "r²SCAN", "program": "dft", "energy_above_hull_meV_per_atom": 48, "magnetic_order": "none"}, "notes_on_the_results": {"notes": ["The plasma frequency is 5.85 eV in the ab plane and 5.66 along c, with a root mean square of 5.78. On their own k-mesh, these sums have 0.42 states per eV and atom at the Fermi level.", "The resistivity times λ is 10.9 × 10⁻¹⁶ Ω m² in the ab plane and 11.4 along c, with a harmonic mean of 11.0."]}, "run_times": {"this_property": ["r²SCAN single point with band energies, 3 runs (4 atoms, 726 k-points): from 10 s (bands at 115 k-points) to 14 s (bands at 320 k-points) on 4 vCPUs (AMD EPYC), summing to 35 s.", "BoltzTraP2, band interpolation and Boltzmann transport, 2 runs (4 atoms, 7 bands): 20 s (300 irreducible k-points) and 24 s (115 irreducible k-points) on 4 vCPUs (AMD EPYC).", "Together these used 5.3 vCPU-minutes."]}}